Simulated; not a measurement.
{"series": "The ions of HfFX, in the gas", "what_changes": "the ligand X", "about": "These values are gathered from the members' own records, and the series may have further members that aren't given here. A pair of members is compared in the methods that have both. The methods disagree on it if two put it in opposite orders, each by more than any stated margin, and it's otherwise too close to tell if one is within that margin. Signs are counted likewise. A percentage is null where the mean size is within the margin. Agreement between methods doesn't show that they're right.", "quantities": [{"quantity": "the vertical ionisation energy, in eV", "methods_and_checks": ["Single points in PySCF, in a triple-zeta basis with diffuse functions (quadruple zeta for CCSD(T)), on ωB97X-D3(BJ) structures, with a shared spin–orbit shift and, unless the value is vertical, zero-point energy. A member may never have been made. The check that follows covers only the members that are marked as within it. On 24 measured vertical ionisation energies of transition metals' compounds (d⁰ and d¹⁰ halides and oxides, metallocenes and two carbonyls), ωB97M-V is off by a mean of 0.22 eV (2.3%), which passes the limit of 5% that was set beforehand, as do its trends."], "members": [{"member": "HfCpF (X = Cp)", "note": "The lowest state of HfCpF⁺ at the neutral's structure differs from the neutral's by more than one electron's orbital, so a spectrum's first strong band may be another's. In ωB97M-V, HfCpF is a mixture of spins (⟨S²⟩ is 0.41, against 0.00 for a pure singlet), and no energy is corrected for that.", "ωB97M-V": 6.94, "PBE0-D3(BJ)": 6.93, "r²SCAN-D4": 6.86, "B2GP-PLYP-D3(BJ)": 6.93, "CCSD(T)": 6.78}, {"member": "HfHF (X = H)", "note": "In ωB97M-V, HfHF is a mixture of spins (⟨S²⟩ is 0.15, against 0.00 for a pure singlet), and no energy is corrected for that.", "ωB97M-V": 7.45, "PBE0-D3(BJ)": 7.39, "r²SCAN-D4": 7.41, "B2GP-PLYP-D3(BJ)": 7.33, "CCSD(T)": 7.47}, {"member": "HfMeF (X = Me)", "ωB97M-V": 7.21, "PBE0-D3(BJ)": 6.99, "r²SCAN-D4": 7.04, "B2GP-PLYP-D3(BJ)": 7.11, "CCSD(T)": 7.31}, {"member": "HfF2 (X = F)", "ωB97M-V": 8.05, "PBE0-D3(BJ)": 7.84, "r²SCAN-D4": 7.84, "B2GP-PLYP-D3(BJ)": 7.94, "CCSD(T)": 8.1}, {"member": "HfFCl (X = Cl)", "note": "In the reference determinant of CCSD(T), HfFCl is a mixture of spins (⟨S²⟩ is 0.48, against 0.00 for a pure singlet), which makes CCSD(T) less sure.", "ωB97M-V": 8.08, "PBE0-D3(BJ)": 7.93, "r²SCAN-D4": 7.92, "B2GP-PLYP-D3(BJ)": 7.95, "CCSD(T)": 8.03}, {"member": "HfF(NH2) (X = NH2, amido)", "ωB97M-V": 7.28, "PBE0-D3(BJ)": 7.06, "r²SCAN-D4": 7.06, "B2GP-PLYP-D3(BJ)": 7.15, "CCSD(T)": 7.34}, {"member": "HfF(NMe2) (X = NMe2, dimethylamido)", "ωB97M-V": 6.82, "PBE0-D3(BJ)": 6.57, "r²SCAN-D4": 6.39, "B2GP-PLYP-D3(BJ)": 6.66, "CCSD(T)": 6.87}], "agreement": {"margin": 0.05, "all methods": {"on_each_member's_sign": {"agree": 7, "disagree": 0}, "on_each_pair's_order": {"agree": 18, "disagree": 2, "too_close_to_tell": 1}}, "PBE0-D3(BJ) against ωB97M-V": {"on_each_member's_sign": {"agree": 7, "disagree": 0}, "on_each_pair's_order": {"agree": 20, "disagree": 0, "too_close_to_tell": 1}, "mean_difference": -0.16, "mean_absolute_difference_as_percent_of_the_mean_size": 2.2, "mean_absolute_difference_in_changes_between_members_as_percent_of_their_mean_size": 17.8}, "r²SCAN-D4 against ωB97M-V": {"on_each_member's_sign": {"agree": 7, "disagree": 0}, "on_each_pair's_order": {"agree": 19, "disagree": 0, "too_close_to_tell": 2}, "mean_difference": -0.187, "mean_absolute_difference_as_percent_of_the_mean_size": 2.5, "mean_absolute_difference_in_changes_between_members_as_percent_of_their_mean_size": 24.0}, "B2GP-PLYP-D3(BJ) against ωB97M-V": {"on_each_member's_sign": {"agree": 7, "disagree": 0}, "on_each_pair's_order": {"agree": 19, "disagree": 0, "too_close_to_tell": 2}, "mean_difference": -0.109, "mean_absolute_difference_as_percent_of_the_mean_size": 1.5, "mean_absolute_difference_in_changes_between_members_as_percent_of_their_mean_size": 8.5}, "CCSD(T) against ωB97M-V": {"on_each_member's_sign": {"agree": 7, "disagree": 0}, "on_each_pair's_order": {"agree": 18, "disagree": 1, "too_close_to_tell": 2}, "mean_difference": 0.01, "mean_absolute_difference_as_percent_of_the_mean_size": 0.9, "mean_absolute_difference_in_changes_between_members_as_percent_of_their_mean_size": 16.5}}}, {"quantity": "the adiabatic ionisation energy, in eV", "methods_and_checks": ["Single points in PySCF, in a triple-zeta basis with diffuse functions (quadruple zeta for CCSD(T)), on ωB97X-D3(BJ) structures, with a shared spin–orbit shift and, unless the value is vertical, zero-point energy. A member may never have been made. Each ion has the lowest form that any start reached. Other isomers weren't searched for, and may lie lower. The check that follows covers only the members that are marked as within it. On 23 measured adiabatic ionisation energies of transition metals' compounds (small oxides, carbonyls, Cp compounds and three monofluorides), ωB97M-V is off by a mean of 0.22 eV (2.9%), which passes the limit of 5% that was set beforehand, as do its trends."], "members": [{"member": "HfCpF (X = Cp)", "note": "In ωB97M-V, HfCpF is a mixture of spins (⟨S²⟩ is 0.41, against 0.00 for a pure singlet), and no energy is corrected for that.", "ωB97M-V": 6.53, "PBE0-D3(BJ)": 6.4, "r²SCAN-D4": 6.41, "B2GP-PLYP-D3(BJ)": 6.44, "CCSD(T)": 6.53}, {"member": "HfHF (X = H)", "note": "In ωB97M-V, HfHF is a mixture of spins (⟨S²⟩ is 0.15, against 0.00 for a pure singlet), and no energy is corrected for that.", "ωB97M-V": 7.22, "PBE0-D3(BJ)": 7.12, "r²SCAN-D4": 7.11, "B2GP-PLYP-D3(BJ)": 7.09, "CCSD(T)": 7.25}, {"member": "HfMeF (X = Me)", "ωB97M-V": 7.0, "PBE0-D3(BJ)": 6.75, "r²SCAN-D4": 6.76, "B2GP-PLYP-D3(BJ)": 6.9, "CCSD(T)": 7.13}, {"member": "HfF2 (X = F)", "ωB97M-V": 7.78, "PBE0-D3(BJ)": 7.52, "r²SCAN-D4": 7.48, "B2GP-PLYP-D3(BJ)": 7.68, "CCSD(T)": 7.86}, {"member": "HfFCl (X = Cl)", "note": "In the reference determinant of CCSD(T), HfFCl is a mixture of spins (⟨S²⟩ is 0.48, against 0.00 for a pure singlet), which makes CCSD(T) less sure.", "ωB97M-V": 7.66, "PBE0-D3(BJ)": 7.45, "r²SCAN-D4": 7.38, "B2GP-PLYP-D3(BJ)": 7.54, "CCSD(T)": 7.65}, {"member": "HfF(NH2) (X = NH2, amido)", "ωB97M-V": 7.0, "PBE0-D3(BJ)": 6.73, "r²SCAN-D4": 6.68, "B2GP-PLYP-D3(BJ)": 6.89, "CCSD(T)": 7.1}, {"member": "HfF(NMe2) (X = NMe2, dimethylamido)", "ωB97M-V": 6.59, "PBE0-D3(BJ)": 6.33, "r²SCAN-D4": 6.09, "B2GP-PLYP-D3(BJ)": 6.45, "CCSD(T)": 6.67}], "agreement": {"margin": 0.05, "all methods": {"on_each_member's_sign": {"agree": 7, "disagree": 0}, "on_each_pair's_order": {"agree": 19, "disagree": 1, "too_close_to_tell": 1}}, "PBE0-D3(BJ) against ωB97M-V": {"on_each_member's_sign": {"agree": 7, "disagree": 0}, "on_each_pair's_order": {"agree": 19, "disagree": 1, "too_close_to_tell": 1}, "mean_difference": -0.211, "mean_absolute_difference_as_percent_of_the_mean_size": 3.0, "mean_absolute_difference_in_changes_between_members_as_percent_of_their_mean_size": 13.4}, "r²SCAN-D4 against ωB97M-V": {"on_each_member's_sign": {"agree": 7, "disagree": 0}, "on_each_pair's_order": {"agree": 19, "disagree": 1, "too_close_to_tell": 1}, "mean_difference": -0.267, "mean_absolute_difference_as_percent_of_the_mean_size": 3.8, "mean_absolute_difference_in_changes_between_members_as_percent_of_their_mean_size": 26.7}, "B2GP-PLYP-D3(BJ) against ωB97M-V": {"on_each_member's_sign": {"agree": 7, "disagree": 0}, "on_each_pair's_order": {"agree": 19, "disagree": 0, "too_close_to_tell": 2}, "mean_difference": -0.113, "mean_absolute_difference_as_percent_of_the_mean_size": 1.6, "mean_absolute_difference_in_changes_between_members_as_percent_of_their_mean_size": 3.8}, "CCSD(T) against ωB97M-V": {"on_each_member's_sign": {"agree": 7, "disagree": 0}, "on_each_pair's_order": {"agree": 20, "disagree": 0, "too_close_to_tell": 1}, "mean_difference": 0.0586, "mean_absolute_difference_as_percent_of_the_mean_size": 0.9, "mean_absolute_difference_in_changes_between_members_as_percent_of_their_mean_size": 11.0}}}, {"quantity": "the adiabatic electron affinity, in eV"}, {"quantity": "the peak of the total cross section for ionisation by electrons, in Å²", "methods_and_checks": ["The binary-encounter-Bethe (BEB) model, on PySCF's Hartree–Fock orbitals with its threshold moved to DFT's ionisation energy, or on G₀W₀'s levels from ωB97X-D3(BJ). Both have core potentials beyond Ne. On 1 measured peak cross section of a transition metal's compound, BEB on Hartree–Fock's levels is off by 0.30 Å² (2.0%), but that is too few to judge."], "members": [{"member": "HfCpF (X = Cp)", "note": "In ωB97M-V, HfCpF is a mixture of spins (⟨S²⟩ is 0.41, against 0.00 for a pure singlet), and no energy is corrected for that.", "BEB on Hartree–Fock's levels": 16.1, "BEB on G₀W₀'s levels": 18.2}, {"member": "HfHF (X = H)", "note": "In ωB97M-V, HfHF is a mixture of spins (⟨S²⟩ is 0.15, against 0.00 for a pure singlet), and no energy is corrected for that.", "BEB on Hartree–Fock's levels": 6.5, "BEB on G₀W₀'s levels": 7.19}, {"member": "HfMeF (X = Me)", "BEB on Hartree–Fock's levels": 8.99, "BEB on G₀W₀'s levels": 10.0}, {"member": "HfF2 (X = F)", "BEB on Hartree–Fock's levels": 6.18, "BEB on G₀W₀'s levels": 7.18}, {"member": "HfFCl (X = Cl)", "note": "In the reference determinant of CCSD(T), HfFCl is a mixture of spins (⟨S²⟩ is 0.48, against 0.00 for a pure singlet), which makes CCSD(T) less sure.", "BEB on Hartree–Fock's levels": 8.5, "BEB on G₀W₀'s levels": 9.55}, {"member": "HfF(NH2) (X = NH2, amido)", "BEB on Hartree–Fock's levels": 8.26, "BEB on G₀W₀'s levels": 9.43}, {"member": "HfF(NMe2) (X = NMe2, dimethylamido)", "BEB on Hartree–Fock's levels": 13.2, "BEB on G₀W₀'s levels": 15.1}], "agreement": {"BEB on G₀W₀'s levels against BEB on Hartree–Fock's levels": {"on_each_member's_sign": {"agree": 7, "disagree": 0}, "on_each_pair's_order": {"agree": 21, "disagree": 0}, "mean_difference": 1.27, "mean_absolute_difference_as_percent_of_the_mean_size": 13.2, "mean_absolute_difference_in_changes_between_members_as_percent_of_their_mean_size": 14.1}}}, {"quantity": "the mean static electronic polarisability, in Å³", "methods_and_checks": ["ωB97M-V without its VV10 term, in PySCF, with all electrons in x2c-TZVPPall and diffuse functions. The polarisability is the electronic part alone, from the dipole in small static fields. The check that follows covers only the members that are marked as within it. On 16 measured polarisabilities (of hydrides, halides, three metallocenes and OsO4), ωB97M-V is off by a mean of 0.31 Å³ (3.6%), which passes the limit of 6% that was set beforehand, as do its trends."], "members": [{"member": "HfCpF (X = Cp)", "note": "In ωB97M-V, HfCpF is a mixture of spins (⟨S²⟩ is 0.41, against 0.00 for a pure singlet), and no energy is corrected for that.", "ωB97M-V": 16.1}, {"member": "HfHF (X = H)", "note": "In ωB97M-V, HfHF is a mixture of spins (⟨S²⟩ is 0.15, against 0.00 for a pure singlet), and no energy is corrected for that.", "ωB97M-V": 10.6}, {"member": "HfMeF (X = Me)", "ωB97M-V": 12.8}, {"member": "HfF2 (X = F)", "ωB97M-V": 9.96}, {"member": "HfFCl (X = Cl)", "note": "In the reference determinant of CCSD(T), HfFCl is a mixture of spins (⟨S²⟩ is 0.48, against 0.00 for a pure singlet), which makes CCSD(T) less sure.", "ωB97M-V": 11.3}, {"member": "HfF(NH2) (X = NH2, amido)", "ωB97M-V": 12.3}, {"member": "HfF(NMe2) (X = NMe2, dimethylamido)", "ωB97M-V": 16.1}]}]}